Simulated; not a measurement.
{"formula": "MoRh5Pt6", "space_group": "Immm", "property": "Bader charges", "method": {"name": "r²SCAN, with Bader's analysis of the density", "program": "our DFT code", "known_error": "In our tests on over 100 crystals, our DFT code's and VASP's mean charges of an element differed by 0.01 e in the median, and by about 0.3 e at most, in perchlorates, where our DFT code's match a calculation with all the electrons."}, "notes": ["Sites are numbered by element in the order of the structure's list, and are given only where an element's atoms differ by 0.05 e or more.", "A Bader charge is not an oxidation state: in a salt it's usually smaller, and in an alloy it also counts how the atoms share the space.", "Our own script averages the atoms' charges, and gives any maximum of the density on a bond between two like atoms of a non-metal or metalloid to those atoms.", "Electrons between the atoms, as in an electride, count as an atom's unless the density has a maximum there.", "The values leave out spin–orbit coupling."], "structure": {"cell": {"a": 3.865, "b": 7.803, "c": 11.62}, "sites": [["Mo", "2a", 0, 0, 0], ["Rh", "2d", 0.5, 0, 0.5], ["Rh", "4i", 0, 0, 0.3386], ["Rh", "4j", 0.5, 0, 0.161], ["Pt", "4h", 0, 0.2544, 0.5], ["Pt", "8l", 0, 0.2478, 0.167]], "relaxed_in": "r²SCAN", "starting_structure": "a calculated one from the Alexandria database"}, "values": {"mean_charges_e": {"Mo": 1.26, "Rh": 0.11, "Pt": -0.3}, "charges_of_unlike_sites_e": {"Rh1": 0.16, "Rh2": 0.15, "Rh3": 0.03}, "mean_basin_volumes_Å3": {"Mo": 11.8, "Rh": 13.7, "Pt": 15.8}}, "ground_state": {"method": "r²SCAN", "program": "our DFT code", "energy_above_hull_meV_per_atom": 35, "magnetic_order": "none"}, "run_times": {"this_property": ["Our DFT code, r²SCAN single point with Bader charges (12 atoms, 540 k-points): 14 s on 16 vCPUs (AMD EPYC)."]}}